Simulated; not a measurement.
{"material": "amorphous SiO₂/largely crystalline HfO₂ with an oxide layer of 75% Sn and 25% Sr", "family": "dipole layers between amorphous silica and largely crystalline hafnia", "design": {"dopant": "Sr", "codopant": "Sn", "share": 75}, "added_cations_1e14_per_cm2": {"Sn": 5.44, "Sr": 1.81}, "method": "Learned potentials made this structure. NEP89 quenched the two films, and PET-MAD relaxed them, and then, with every mass set to 25 u, melted the middle of the stack at 5000 K, held it at 3200 K for 4.5 ps, cooled it to 1400 K in 9 ps and then to 100 K, and relaxed it. r²SCAN at 500 eV (PAW, Γ point, dipole correction) then relaxed it for up to 12 steps, towards 0.12 eV/Å. Atoms tagged 0 stayed where the potentials put them, and those tagged 2 moved as one body. The undoped stacks' and crystalline oxides' values were calculated beforehand in the DFT code, with the same PAW files. A threshold shift is the vacuum step of a blank, which is the same stack with a layer of HfO₂, less this stack's.", "check_against_measurements": "This method missed its check: for six elements, differences between mean shifts were 0.32 V off, where 0.25 was allowed and predicting no change gives 0.44. That supports a large change's direction, and not its size. The other quantities are unchecked. No measured shift was compared for Sn. Measured with Sr alone, in other stacks: the most negative of five caps of unknown dose (Kirsch et al., Applied Physics Letters, 2008), whose shifts were 0.25 to 0.6 V in size (Sivasubramani et al., VLSI Symposium 2007).", "limits": "There is no silicon channel, gate metal or fixed charge, and the layer was put at the interface by hand. The potentials have no explicit long-range electrostatics. PET-MAD's energies favour large dipoles more than r²SCAN's do, so it probably exaggerates differences between layers. The slab's free faces can set its gap. The melt's height is fixed by an assumed volume for each oxide, which the added thickness mostly repeats.", "note": "This is one small glass. Its step scatters from glass to glass by 0.6 to 1.2 V, depending on the layer, so only the mean of many is a prediction. A state's shares are as the DFT code divides it among the atoms, and another division would give other shares.", "zero_of_the_shifts": "The blank only adds HfO₂ to HfO₂, which should shift nothing, yet its vacuum step lies 0.26 ± 0.05 V from that of the stack with no layer, for an unknown cause. So the zero of these shifts is unsure by about that much, and those from the blank were mostly more negative than the measured ones.", "threshold_shift_of_all_cells_V": {"mean": -0.288, "standard_error": 0.073, "cells": 123, "mean_from_the_stack_with_no_layer": -0.022}, "r2SCAN": {"vacuum_step_hafnia_less_silica_eV": -1.856, "slab_gap_eV": 3.192, "highest_filled_state_shares": {"Si": 0.03, "O": 0.96, "Hf": 0.0, "Sn": 0.01, "Sr": 0.0}, "lowest_empty_state_shares": {"Si": 0.02, "O": 0.59, "Hf": 0.07, "Sn": 0.31, "Sr": 0.01}, "threshold_shift_V": 0.004, "largest_force_left_eV_per_angstrom": 0.851, "dopants": {"Sn": {"effective_coordination_number": 4.96, "oxygen_bond_angstrom": 2.035, "share_of_its_oxygens_on_Si": 0.24, "share_of_its_oxygens_on_Hf": 0.68}, "Sr": {"effective_coordination_number": 5.43, "oxygen_bond_angstrom": 2.544, "share_of_its_oxygens_on_Si": 0.17, "share_of_its_oxygens_on_Hf": 0.83}}, "Si_O_Si_bridges": 45, "oxygens_on_one_Si": 7, "O_O_bonds": 0}, "structure_from_the_learned_potentials": {"cell_angstrom": [10.5, 10.5, 29.0], "elements": "Si Si Si O O O O O Si O O O O O O O O O Si O Si O O O Si O O O O O Si O Si O O Si Si O Si Si Si O O O Si O O O Si O O Si O Si Si O O O O O O O O Si O O O Si Si O Si Si Hf O O Hf Hf O Hf O O O O O O Hf O Hf O Hf Hf O O Hf Hf O O O O Hf O O Hf O O O O Hf Hf Hf O Hf O O O O O Hf O O O O O Hf O Hf Hf O Hf O O O Hf O Hf O O O O O Hf O O O Sn O Sn O O O O O O Sn Sr O O O O Sn Sn O Sn O Sr O", "tags": "1010001100100101101101001010101101011000111101100110110100011001010110001221222122211212222212121222111211211122111121211121212211112222212111211111111111111111111111", "positions_angstrom": [[5.193, 9.391, 10.536], [5.356, 6.507, 5.731], [5.57, 1.522, 9.024], [4.18, 5.397, 5.57], [1.628, 4.806, 5.499], [1.114, 8.47, 7.665], [4.945, 2.371, 10.214], [3.145, 2.726, 11.94], [8.049, 5.33, 5.943], [6.78, 2.412, 8.396], [10.394, 1.233, 13.034], [6.089, 2.103, 5.879], [2.906, 4.525, 7.794], [1.759, 0.257, 14.974], [0.042, 10.028, 5.867], [8.971, 2.899, 11.379], [4.466, 4.121, 13.844], [6.75, 5.894, 5.138], [2.851, 5.563, 9.054], [6.031, 9.309, 11.917], [1.043, 8.726, 6.073], [5.445, 8.034, 9.672], [2.514, 9.02, 5.514], [9.442, 9.755, 8.199], [0.771, 1.959, 9.264], [4.476, 9.098, 7.417], [7.283, 5.209, 12.369], [7.927, 3.803, 6.452], [1.64, 9.912, 12.52], [8.487, 1.21, 6.648], [9.581, 4.073, 10.427], [2.365, 2.147, 9.532], [0.017, 8.71, 8.823], [10.19, 5.254, 11.444], [3.513, 2.834, 5.858], [0.728, 10.49, 13.723], [9.515, 1.356, 11.676], [0.571, 7.324, 5.413], [4.574, 1.642, 6.231], [4.758, 7.742, 8.251], [3.485, 2.999, 10.385], [10.485, 1.08, 10.391], [5.874, 0.072, 9.656], [7.332, 9.537, 14.075], [0.358, 5.767, 5.852], [0.208, 3.457, 9.47], [0.946, 9.19, 10.06], [5.62, 6.753, 7.314], [9.351, 6.058, 8.378], [1.546, 5.831, 9.982], [8.701, 4.963, 9.41], [4.083, 9.208, 5.837], [3.706, 4.596, 10.086], [1.301, 6.047, 11.647], [9.804, 0.37, 7.071], [9.683, 7.387, 9.225], [4.896, 7.964, 5.112], [0.142, 5.61, 7.472], [4.504, 1.344, 7.835], [8.272, 0.308, 11.804], [2.322, 5.112, 12.5], [0.369, 1.413, 7.775], [4.37, 0.25, 5.413], [3.041, 3.78, 13.147], [9.456, 5.36, 5.116], [2.001, 7.516, 11.726], [3.315, 7.041, 8.418], [2.053, 9.04, 11.233], [7.586, 9.465, 12.472], [8.207, 6.273, 7.264], [3.06, 4.377, 6.171], [7.349, 2.369, 6.86], [9.904, 7.774, 18.447], [9.893, 5.29, 23.832], [6.396, 8.097, 23.887], [8.275, 0.061, 19.78], [1.147, 9.248, 23.456], [9.895, 0.04, 23.833], [8.144, 3.997, 23.461], [1.322, 1.14, 18.159], [1.145, 7.778, 22.066], [1.143, 5.253, 21.874], [2.894, 5.29, 23.827], [8.552, 3.964, 17.695], [3.452, 7.71, 16.594], [2.895, 1.414, 22.357], [4.822, 6.726, 14.583], [8.147, 9.247, 23.46], [6.392, 2.847, 23.888], [6.394, 1.411, 22.363], [1.144, 3.998, 23.455], [8.142, 2.526, 22.074], [7.755, 8.776, 19.196], [2.896, 6.664, 22.357], [8.371, 5.428, 16.302], [4.653, 0.003, 21.875], [1.255, 9.084, 17.91], [2.896, 8.1, 23.883], [4.65, 5.254, 21.876], [4.645, 3.997, 23.458], [0.343, 6.421, 13.322], [2.98, 6.461, 20.186], [1.184, 10.362, 19.771], [8.146, 7.777, 22.071], [10.02, 1.253, 20.171], [9.811, 6.463, 20.18], [8.144, 5.25, 21.877], [2.896, 7.805, 18.54], [8.531, 8.571, 15.485], [4.021, 5.784, 16.27], [4.648, 7.778, 22.069], [9.893, 1.411, 22.36], [4.892, 8.976, 18.626], [9.846, 3.937, 19.923], [6.804, 8.19, 16.517], [6.383, 3.949, 19.565], [8.144, 0.001, 21.878], [8.141, 4.998, 19.74], [6.394, 5.288, 23.834], [4.126, 4.026, 17.624], [10.042, 1.738, 16.417], [8.51, 8.185, 12.048], [1.143, 0.003, 21.873], [9.89, 2.48, 18.264], [9.898, 8.099, 23.884], [6.384, 7.662, 18.439], [4.649, 9.248, 23.458], [1.143, 2.526, 22.066], [1.107, 5.068, 19.744], [2.94, 3.937, 20.005], [10.058, 9.222, 19.877], [7.899, 6.715, 14.501], [6.396, 6.661, 22.361], [4.646, 2.528, 22.068], [9.894, 6.662, 22.359], [6.395, 0.038, 23.836], [2.896, 0.04, 23.826], [8.087, 6.37, 18.203], [2.893, 2.85, 23.881], [1.91, 3.286, 14.189], [4.667, 5.016, 19.735], [4.331, 1.261, 18.06], [9.895, 2.849, 23.885], [8.174, 1.363, 18.34], [6.072, 5.39, 13.907], [6.354, 6.455, 20.225], [8.87, 6.374, 12.764], [6.351, 0.816, 20.232], [9.489, 4.466, 14.971], [9.338, 9.473, 17.118], [2.85, 9.249, 19.98], [9.642, 7.037, 16.37], [10.138, 9.526, 14.492], [0.834, 4.885, 14.646], [4.898, 9.03, 15.203], [2.178, 5.492, 15.853], [4.698, 6.364, 18.19], [1.165, 3.71, 18.161], [3.58, 9.497, 10.809], [4.515, 0.087, 19.745], [0.509, 0.03, 16.536], [1.137, 6.618, 18.423], [2.854, 2.602, 18.448], [2.87, 1.287, 20.249], [6.328, 2.665, 17.487], [6.424, 4.825, 15.828]]}, "structure_after_r2SCAN": {"cell_angstrom": [10.5, 10.5, 29.0], "elements": "Si Si Si O O O O O Si O O O O O O O O O Si O Si O O O Si O O O O O Si O Si O O Si Si O Si Si Si O O O Si O O O Si O O Si O Si Si O O O O O O O O Si O O O Si Si O Si Si Hf O O Hf Hf O Hf O O O O O O Hf O Hf O Hf Hf O O Hf Hf O O O O Hf O O Hf O O O O Hf Hf Hf O Hf O O O O O Hf O O O O O Hf O Hf Hf O Hf O O O Hf O Hf O O O O O Hf O O O Sn O Sn O O O O O O Sn Sr O O O O Sn Sn O Sn O Sr O", "tags": "1010001100100101101101001010101101011000111101100110110100011001010110001221222122211212222212121222111211211122111121211121212211112222212111211111111111111111111111", "positions_angstrom": [[5.186, 9.412, 10.494], [5.356, 6.507, 5.731], [5.566, 1.529, 9.026], [4.18, 5.397, 5.57], [1.628, 4.806, 5.499], [1.114, 8.47, 7.665], [4.922, 2.323, 10.247], [3.16, 2.852, 12.018], [8.049, 5.33, 5.943], [6.78, 2.412, 8.396], [10.261, 1.401, 12.935], [6.089, 2.103, 5.879], [2.906, 4.525, 7.794], [1.544, 0.73, 14.836], [0.042, 10.028, 5.867], [8.931, 3.025, 11.321], [4.595, 4.294, 13.761], [6.75, 5.894, 5.138], [2.857, 5.568, 9.065], [6.018, 9.361, 11.895], [1.043, 8.726, 6.073], [5.438, 8.035, 9.675], [2.514, 9.02, 5.514], [9.442, 9.755, 8.199], [0.782, 2.036, 9.237], [4.476, 9.098, 7.417], [7.414, 5.53, 12.709], [7.927, 3.803, 6.452], [1.714, 10.191, 12.439], [8.487, 1.21, 6.648], [9.651, 4.205, 10.464], [2.37, 2.171, 9.575], [0.017, 8.71, 8.823], [10.253, 5.342, 11.495], [3.513, 2.834, 5.858], [0.677, 10.692, 13.565], [9.446, 1.488, 11.536], [0.571, 7.324, 5.413], [4.574, 1.642, 6.231], [4.758, 7.742, 8.251], [3.488, 3.02, 10.436], [10.479, 1.168, 10.344], [5.893, 0.066, 9.614], [7.381, 10.138, 13.832], [0.358, 5.767, 5.852], [0.252, 3.542, 9.484], [0.931, 9.297, 10.029], [5.62, 6.753, 7.314], [9.351, 6.058, 8.378], [1.605, 5.916, 10.025], [8.717, 5.006, 9.43], [4.083, 9.208, 5.837], [3.743, 4.588, 10.055], [1.323, 6.156, 11.706], [9.804, 0.37, 7.071], [9.698, 7.39, 9.219], [4.896, 7.964, 5.112], [0.142, 5.61, 7.472], [4.504, 1.344, 7.835], [8.24, 0.412, 11.488], [2.527, 5.332, 12.417], [0.369, 1.413, 7.775], [4.37, 0.25, 5.413], [3.109, 4.022, 13.143], [9.456, 5.36, 5.116], [1.913, 7.692, 11.754], [3.315, 7.041, 8.418], [2.034, 9.18, 11.206], [7.624, 9.634, 12.296], [8.207, 6.273, 7.264], [3.06, 4.377, 6.171], [7.349, 2.369, 6.86], [10.051, 9.059, 18.354], [9.947, 6.668, 23.821], [6.451, 9.475, 23.876], [8.357, 1.259, 19.73], [1.201, 10.626, 23.445], [9.949, 1.418, 23.822], [8.198, 5.376, 23.45], [1.335, 2.375, 18.162], [1.199, 9.157, 22.055], [1.198, 6.632, 21.863], [2.948, 6.669, 23.816], [8.591, 5.074, 17.831], [3.357, 8.716, 16.449], [2.949, 2.793, 22.346], [4.764, 7.156, 14.567], [8.201, 10.626, 23.449], [6.446, 4.226, 23.877], [6.448, 2.79, 22.352], [1.198, 5.377, 23.444], [8.197, 3.905, 22.063], [7.933, 10.037, 18.865], [2.95, 8.043, 22.346], [8.284, 6.464, 16.35], [4.707, 1.382, 21.864], [1.285, 10.34, 17.923], [2.95, 9.479, 23.872], [4.704, 6.633, 21.865], [4.699, 5.376, 23.447], [0.513, 6.468, 13.363], [3.025, 7.806, 20.176], [1.233, 11.612, 19.79], [8.2, 9.156, 22.06], [10.064, 2.562, 20.194], [9.852, 7.783, 20.075], [8.198, 6.629, 21.866], [2.999, 9.069, 18.461], [8.606, 9.474, 15.34], [3.846, 6.785, 16.332], [4.702, 9.157, 22.058], [9.947, 2.79, 22.349], [4.927, 10.232, 18.591], [9.926, 5.223, 19.974], [6.756, 9.235, 16.367], [6.42, 5.202, 19.705], [8.198, 1.38, 21.867], [8.151, 6.266, 19.771], [6.448, 6.667, 23.824], [4.222, 5.236, 17.774], [10.58, 3.35, 16.272], [8.498, 8.299, 12.04], [1.197, 1.382, 21.862], [10.02, 3.788, 18.42], [9.952, 9.478, 23.872], [6.42, 8.909, 18.306], [4.703, 10.626, 23.447], [1.197, 3.905, 22.055], [1.188, 6.401, 19.772], [3.004, 5.265, 20.098], [10.092, 10.516, 19.87], [7.936, 7.548, 14.602], [6.45, 8.04, 22.35], [4.7, 3.907, 22.057], [9.948, 8.041, 22.348], [6.45, 1.416, 23.825], [2.95, 1.419, 23.815], [7.843, 7.411, 18.165], [2.947, 4.229, 23.87], [2.025, 3.602, 14.278], [4.736, 6.345, 19.766], [4.315, 2.488, 18.093], [9.949, 4.228, 23.874], [8.518, 2.418, 18.159], [5.966, 5.697, 13.989], [6.386, 7.804, 20.231], [9.02, 6.664, 13.106], [6.431, 2.073, 20.093], [9.373, 5.419, 15.003], [9.514, 10.75, 16.66], [2.909, 10.538, 19.958], [9.57, 8.113, 16.575], [10.156, 9.566, 14.061], [0.8, 4.967, 14.991], [5.004, 9.564, 14.611], [2.154, 5.998, 15.879], [4.71, 7.628, 18.171], [1.265, 4.956, 18.279], [3.588, 9.556, 10.784], [4.557, 1.322, 19.741], [0.636, 1.388, 16.471], [1.263, 7.855, 18.367], [2.936, 3.871, 18.577], [2.9, 2.587, 20.252], [6.42, 3.714, 17.698], [6.5, 5.501, 15.906]]}, "run_times": ["melt and quench of 2 cells with the learned potential PET-MAD, 64 runs (166 atoms): 2,169 to 5,450 s each on 4 vCPUs (AMD EPYC, Intel Xeon).", "r²SCAN relaxation, 127 runs (166 atoms): 110 to 1,096 s each on 16 vCPUs (AMD EPYC, Intel Xeon).", "HSE06 single point, 4 runs (166 atoms): 696 to 1,161 s each on 16 vCPUs (Intel Xeon)."]}